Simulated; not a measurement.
{"subject": "A step of wet etching: the Si–O bond of Si(OSiH₃)₂(OH)–OH, attacked in water by H₂PO₄⁻, with 3 further water molecules", "context": "The cluster is a free molecule that stands for one site of SiO₂, with no lattice to hold it. The etchant is met in hot phosphoric acid. Clusters and etchants are crossed systematically, so this needn't be a workable etch, and one step's rate isn't a film's etch rate.", "cluster_smiles": "O[Si:1](O[SiH3])(O[SiH3])[OH:2]", "etchant_smiles": "[O-:3]P(O)(O)=O", "numbered_atoms": "1 is the centre, 2 leaves it, and 3 or an atom like it attacks. Protons on N, O, S and halogens are free to move, so the names are of the starting forms.", "total_charge": -1, "method": {"search": "A learned potential (OrbMol-v2), with a correction for the solvent that we fitted to DFT, searched at random for the complexes, intermediates and saddles, with protons passing directly or by way of the other molecules. It kept only paths on which the named etchant breaks the named bond, though a water may bind the centre too, and which leave the cluster's other bonds whole. So an attack by another of the molecules, on another bond or on a capping group may be faster. Most of that search ran on a quicker network that we taught to copy the potential, which then refined the lowest. All structures are closed shells, so no path by way of radicals, or of the solid's own electrons and holes, was searched.", "structures_and_vibrations": "B3LYP-D4 in PySCF, in a C-PCM continuum of water with SMD's radii (but at least 2 Å for metals), then converged the lowest candidates, followed each saddle downhill to both its ends by relaxations in short steps, and gave the vibrations, by differences of its forces. Its basis is def2-SVP on H to F, and def2-TZVP on heavier atoms without the main groups' f functions, with diffuse functions on N, chalcogens and halogens. Every structure, vibration and energy here is from DFT or beyond. ", "energies": "Final energies are single points by PySCF, in the def2-TZVPD basis with density fitting, in SMD's continuum of water at 25 °C, with SMD18's radii for Br and I and at least 2 Å for each metal. Elements past Kr have def2's scalar-relativistic core potentials, and there is no other relativity, no spin–orbit coupling and no counterpoise correction. The second continuum is C-PCM, with 1.2 times the van der Waals radii (1.32 Å for H, and at least 2.4 Å for metals) and no surface tensions. The values in a vacuum are on the same structures. There most ions with two or more negative charges don't bind their last electrons, which only the basis holds in. CCSD(T) is a composite estimate of its basis limit in a vacuum, with ωB97M-V's solvation energy added: Hartree–Fock in quadruple zeta, MP2's correlation extrapolated from triple and quadruple zeta (both by PySCF), and Psi4's DLPNO-CCSD(T) less its local MP2 in triple zeta, with its normal cut-offs, but for a tight one on pairs and looser ones on triples. The bases are jun-cc-pV(n+d)Z for H, B to F and Al to Cl, cc-pwCVnZ for the d block, and aug-cc-pwCVnZ less its highest diffuse shell for the heavier p block, with core potentials from Cu on. The d block's outer cores and the heavier p block's d shells are correlated, and other cores are frozen. On 14 small reactions of ours, the local approximation was 0.014 eV (0.6% of their mean size) from canonical CCSD(T) on average, and at most 0.04 eV (3%), and bound every complex a little too weakly.", "charges_and_bond_orders": "Charges, Wiberg's bond orders (both in intrinsic atomic orbitals) and frontier levels are ωB97M-V's in SMD. Atoms are numbered by their lines in that point's own structure, and angles are in degrees.", "free_energies": "A free energy adds to each method's energy the zero-point and thermal terms of a rigid rotor and harmonic oscillator, with Grimme's free-rotor entropy for soft modes, at 1 mol/L. Each state is the lowest arrangement that was found for it, with no symmetry number or entropy of conformers, so values are for one bond. Changes of conformer and of hydrogen bonds, the moves of protons away from an intermediate's centre or within the reactants' and products' complexes, and a metal's uptake of water are all taken to be fast.", "barriers_and_rates": "The barrier is the largest rise in free energy along the path, from the separate reactants, their complex, or any intermediate that is reached before that rise's top. B3LYP-D4, with estimated thermal terms, judges which minima off the path are so reached. But where such a minimum seemed deep enough to raise the barrier, and its way in lay within about 30 kJ/mol of that top, ωB97M-V at 25 °C settles it for all methods. Every method's barrier is along the path that is lowest by ωB97M-V, which needn't be its own lowest. Rates are Eyring's, with no tunnelling or recrossing. The continuum is that of pure water at 25 °C at every temperature, which is a rough stand-in for a hot or concentrated bath, and its own entropy is counted in the energy. Bringing molecules together costs a gas's entropy here, so a barrier from the separate reactants probably grows too fast with temperature, by roughly 15 kJ/mol in 100 K, and these rates give no reliable activation energy."}, "known_errors": "These calculations missed their check against measurements, in every method. On 31 measured rates of molecules in water, ωB97M-V's barriers are 13 kJ/mol (17%) off on average, which is over a hundredfold in rate. It orders 49 of 53 clearly different pairs of molecules' rates rightly, but its differences are about as far off as the measured ones are large. Against 19 etch rates of Si, Ge and their compounds, each taken as one site's barrier, it's 27 kJ/mol (30%) off, and orders only 16 of 21 clear pairs rightly, so it doesn't predict selectivities. Its 22 activation energies are 30 kJ/mol (51%) too low on average. No molecule tested an oxidation, fluoride's attack on Si, or any bond of Si or Ge but Si–O, and nothing tested HfO₂, ZrO₂, a low-k film or any III–V compound but AlN. For Si–O bonds, ωB97M-V's barriers are 13 kJ/mol (19%) too high on average for four methylsiloxanes with H₃O⁺ and OH⁻, but 30 (30%) too low against six etch rates of silica. In our own tests, three new searches in place of the one, with an earlier and less thorough way of following them up, moved 102 barriers by 4 kJ/mol (6%) on average, 13 of them by over 10, and by at most 26. Converging and vibrating the structures again in a triple-zeta basis on every atom moved 21 smaller cases' barriers by 1.2 kJ/mol (1.4%) on average, and by at most 4. The forces leave out the grid's response. Adding it, on a finer grid, moved 34 structures' free energies by 0.3 kJ/mol on average (0.4% of a typical barrier), and by at most 3.", "separate_reactants": {"about": "The zero of every level is the cluster alone at 1 mol/L, and the etchant together with its waters at 1 mol/L, each in the continuum.", "cluster": {"centre": "Si2", "centre's_charge": 1.96, "centre's_neighbours": [{"atoms": "Si2–O3", "group": "OH, which leaves", "length_ang": 1.636, "bond_order": 0.75, "charge": -0.91, "hydrogen_bonds_accepted": 0}, {"atoms": "Si2–O1", "group": "OH", "length_ang": 1.633, "bond_order": 0.76, "charge": -0.91, "hydrogen_bonds_accepted": 0, "angle_from_the_leaving_atom": 113}, {"atoms": "Si2–O4", "group": "O(Si)", "length_ang": 1.619, "bond_order": 0.72, "charge": -1.02, "hydrogen_bonds_accepted": 0, "angle_from_the_leaving_atom": 106}, {"atoms": "Si2–O6", "group": "O(Si)", "length_ang": 1.619, "bond_order": 0.73, "charge": -1.02, "hydrogen_bonds_accepted": 0, "angle_from_the_leaving_atom": 112}], "highest_filled_eV": -11.099, "lowest_empty_eV": 0.637, "imaginary_modes_counted_as_real_per_cm": ["16i"]}, "etchant_with_its_waters": {"molecules": "H₂PO₄⁻ + 3 H₂O", "highest_filled_eV": -10.132}}, "mechanism": "associative: the centre takes a new group, and the bond breaks afterwards", "lowest_path_found": [{"point": "the reactants' complex", "molecules": "Si₃H₈O₄ + H₂PO₄⁻ + 3 H₂O", "free_energy_at_25_C_kJ_per_mol": {"ωB97M-V": 9.7, "PBE0-D3(BJ)": 3.7, "r²SCAN-D4": 2.1, "LC-ωPBE-D3(BJ)": 7.8, "ωB97M-V in C-PCM": 1.3}, "energy_without_thermal_terms_by_ωB97M-V_kJ_per_mol": -51.5, "centre": "Si2", "centre's_charge": 1.93, "centre's_neighbours": [{"atoms": "Si2–O7", "group": "OH, which leaves", "length_ang": 1.624, "bond_order": 0.79, "charge": -0.94, "hydrogen_bonds_accepted": 0}, {"atoms": "Si2–O1", "group": "OH", "length_ang": 1.621, "bond_order": 0.79, "charge": -0.94, "hydrogen_bonds_accepted": 0, "angle_from_the_leaving_atom": 113}, {"atoms": "Si2–O3", "group": "O(Si)", "length_ang": 1.656, "bond_order": 0.66, "charge": -1.01, "hydrogen_bonds_accepted": 1, "angle_from_the_leaving_atom": 108}, {"atoms": "Si2–O5", "group": "O(Si)", "length_ang": 1.619, "bond_order": 0.73, "charge": -1.01, "hydrogen_bonds_accepted": 0, "angle_from_the_leaving_atom": 109}], "imaginary_modes_counted_as_real_per_cm": ["32i"]}, {"point": "saddle 1", "what": "Between the two ends of its descents, Si2–O10 forms.", "unstable_mode_per_cm": "82i", "that_mode_mostly_changes": ["Si2–O10"], "free_energy_at_25_C_kJ_per_mol": {"ωB97M-V": 32.7, "PBE0-D3(BJ)": 36.1, "r²SCAN-D4": 29.5, "LC-ωPBE-D3(BJ)": 34.0, "ωB97M-V in C-PCM": 27.5}, "energy_without_thermal_terms_by_ωB97M-V_kJ_per_mol": -41.2, "centre": "Si2", "centre's_charge": 1.88, "centre's_neighbours": [{"atoms": "Si2–O7", "group": "OH, which leaves", "length_ang": 1.643, "bond_order": 0.77, "charge": -0.93, "hydrogen_bonds_accepted": 0}, {"atoms": "Si2–O1", "group": "OH", "length_ang": 1.673, "bond_order": 0.68, "charge": -0.87, "hydrogen_bonds_accepted": 1, "angle_from_the_leaving_atom": 120}, {"atoms": "Si2–O3", "group": "O(Si)", "length_ang": 1.649, "bond_order": 0.68, "charge": -1.01, "hydrogen_bonds_accepted": 0, "angle_from_the_leaving_atom": 119}, {"atoms": "Si2–O5", "group": "O(Si)", "length_ang": 1.693, "bond_order": 0.62, "charge": -1.04, "hydrogen_bonds_accepted": 0, "angle_from_the_leaving_atom": 97}, {"atoms": "Si2–O10", "group": "O(P)", "length_ang": 2.158, "bond_order": 0.27, "charge": -0.99, "hydrogen_bonds_accepted": 1, "angle_from_the_leaving_atom": 87}]}, {"point": "intermediate 1", "what": "an adduct", "molecules": "Si₃H₁₀PO₈⁻ + 3 H₂O", "free_energy_at_25_C_kJ_per_mol": {"ωB97M-V": 30.4, "PBE0-D3(BJ)": 32.9, "r²SCAN-D4": 26.5, "LC-ωPBE-D3(BJ)": 30.1, "ωB97M-V in C-PCM": 26.1}, "energy_without_thermal_terms_by_ωB97M-V_kJ_per_mol": -43.3, "centre": "Si2", "centre's_charge": 1.86, "centre's_neighbours": [{"atoms": "Si2–O7", "group": "OH, which leaves", "length_ang": 1.656, "bond_order": 0.75, "charge": -0.93, "hydrogen_bonds_accepted": 0}, {"atoms": "Si2–O1", "group": "OH", "length_ang": 1.684, "bond_order": 0.67, "charge": -0.87, "hydrogen_bonds_accepted": 1, "angle_from_the_leaving_atom": 121}, {"atoms": "Si2–O3", "group": "O(Si)", "length_ang": 1.664, "bond_order": 0.66, "charge": -1.01, "hydrogen_bonds_accepted": 0, "angle_from_the_leaving_atom": 119}, {"atoms": "Si2–O5", "group": "O(Si)", "length_ang": 1.722, "bond_order": 0.59, "charge": -1.04, "hydrogen_bonds_accepted": 0, "angle_from_the_leaving_atom": 94}, {"atoms": "Si2–O10", "group": "O(P)", "length_ang": 1.961, "bond_order": 0.37, "charge": -0.97, "hydrogen_bonds_accepted": 1, "angle_from_the_leaving_atom": 90}]}, {"point": "saddle 2", "what": "Between the two ends of its descents, H24 moves from O10 to O7.", "unstable_mode_per_cm": "680i", "that_mode_mostly_changes": ["O7–H24", "O10–H24"], "free_energy_at_25_C_kJ_per_mol": {"ωB97M-V": 47.0, "PBE0-D3(BJ)": 44.2, "r²SCAN-D4": 39.7, "LC-ωPBE-D3(BJ)": 41.3, "ωB97M-V in C-PCM": 43.1}, "energy_without_thermal_terms_by_ωB97M-V_kJ_per_mol": -16.1, "centre": "Si2", "centre's_charge": 1.86, "centre's_neighbours": [{"atoms": "Si2–O7", "group": "OH, which leaves", "length_ang": 1.835, "bond_order": 0.48, "charge": -0.8, "hydrogen_bonds_accepted": 1}, {"atoms": "Si2–O1", "group": "OH", "length_ang": 1.68, "bond_order": 0.69, "charge": -0.88, "hydrogen_bonds_accepted": 1, "angle_from_the_leaving_atom": 87}, {"atoms": "Si2–O3", "group": "O(Si)", "length_ang": 1.677, "bond_order": 0.67, "charge": -1.01, "hydrogen_bonds_accepted": 1, "angle_from_the_leaving_atom": 87}, {"atoms": "Si2–O5", "group": "O(Si)", "length_ang": 1.731, "bond_order": 0.58, "charge": -1.03, "hydrogen_bonds_accepted": 0, "angle_from_the_leaving_atom": 179}, {"atoms": "Si2–O11", "group": "O(P)", "length_ang": 1.7, "bond_order": 0.61, "charge": -0.97, "hydrogen_bonds_accepted": 0, "angle_from_the_leaving_atom": 90}], "other_changing_bonds": [{"atoms": "O7–H24", "length_ang": 1.244, "bond_order": 0.38}, {"atoms": "O10–H24", "length_ang": 1.17, "bond_order": 0.45}]}, {"point": "intermediate 2", "what": "an adduct", "molecules": "Si₃H₁₀PO₈⁻ + 3 H₂O", "free_energy_at_25_C_kJ_per_mol": {"ωB97M-V": 43.2, "PBE0-D3(BJ)": 43.8, "r²SCAN-D4": 39.8, "LC-ωPBE-D3(BJ)": 41.5, "ωB97M-V in C-PCM": 39.8}, "energy_without_thermal_terms_by_ωB97M-V_kJ_per_mol": -30.1, "centre": "Si2", "centre's_charge": 1.87, "centre's_neighbours": [{"atoms": "Si2–O7", "group": "OH₂, which leaves", "length_ang": 2.013, "bond_order": 0.35, "charge": -0.73, "hydrogen_bonds_accepted": 0}, {"atoms": "Si2–O1", "group": "OH", "length_ang": 1.668, "bond_order": 0.71, "charge": -0.88, "hydrogen_bonds_accepted": 1, "angle_from_the_leaving_atom": 85}, {"atoms": "Si2–O3", "group": "O(Si)", "length_ang": 1.648, "bond_order": 0.7, "charge": -1.01, "hydrogen_bonds_accepted": 0, "angle_from_the_leaving_atom": 83}, {"atoms": "Si2–O5", "group": "O(Si)", "length_ang": 1.697, "bond_order": 0.61, "charge": -1.03, "hydrogen_bonds_accepted": 0, "angle_from_the_leaving_atom": 178}, {"atoms": "Si2–O11", "group": "O(P)", "length_ang": 1.675, "bond_order": 0.65, "charge": -0.98, "hydrogen_bonds_accepted": 0, "angle_from_the_leaving_atom": 87}]}, {"point": "saddle 3", "what": "Between the two ends of its descents, Si2–O7 breaks.", "unstable_mode_per_cm": "108i", "that_mode_mostly_changes": ["Si2–O7"], "free_energy_at_25_C_kJ_per_mol": {"ωB97M-V": 44.3, "PBE0-D3(BJ)": 46.1, "r²SCAN-D4": 42.6, "LC-ωPBE-D3(BJ)": 44.1, "ωB97M-V in C-PCM": 40.9}, "energy_without_thermal_terms_by_ωB97M-V_kJ_per_mol": -27.1, "centre": "Si2", "centre's_charge": 1.89, "centre's_neighbours": [{"atoms": "Si2–O7", "group": "OH₂, which leaves", "length_ang": 2.202, "bond_order": 0.25, "charge": -0.75, "hydrogen_bonds_accepted": 0}, {"atoms": "Si2–O1", "group": "OH", "length_ang": 1.656, "bond_order": 0.72, "charge": -0.87, "hydrogen_bonds_accepted": 1, "angle_from_the_leaving_atom": 82}, {"atoms": "Si2–O3", "group": "O(Si)", "length_ang": 1.636, "bond_order": 0.72, "charge": -1.01, "hydrogen_bonds_accepted": 0, "angle_from_the_leaving_atom": 81}, {"atoms": "Si2–O5", "group": "O(Si)", "length_ang": 1.675, "bond_order": 0.64, "charge": -1.02, "hydrogen_bonds_accepted": 0, "angle_from_the_leaving_atom": 178}, {"atoms": "Si2–O11", "group": "O(P)", "length_ang": 1.659, "bond_order": 0.67, "charge": -0.98, "hydrogen_bonds_accepted": 0, "angle_from_the_leaving_atom": 84}]}, {"point": "the products' complex", "molecules": "Si₃H₈PO₇⁻ + 4 H₂O", "free_energy_at_25_C_kJ_per_mol": {"ωB97M-V": 6.9, "PBE0-D3(BJ)": 0.7, "r²SCAN-D4": 0.7, "LC-ωPBE-D3(BJ)": 4.1, "ωB97M-V in C-PCM": 5.0}, "energy_without_thermal_terms_by_ωB97M-V_kJ_per_mol": -58.5, "centre": "Si2", "centre's_charge": 1.94, "centre's_neighbours": [{"atoms": "Si2–O7", "group": "OH₂, which leaves", "length_ang": 4.105, "bond_order": 0, "charge": -0.78, "hydrogen_bonds_accepted": 1}, {"atoms": "Si2–O1", "group": "OH", "length_ang": 1.623, "bond_order": 0.78, "charge": -0.91, "hydrogen_bonds_accepted": 1}, {"atoms": "Si2–O3", "group": "O(Si)", "length_ang": 1.619, "bond_order": 0.74, "charge": -1.02, "hydrogen_bonds_accepted": 0}, {"atoms": "Si2–O5", "group": "O(Si)", "length_ang": 1.614, "bond_order": 0.74, "charge": -1.01, "hydrogen_bonds_accepted": 0}, {"atoms": "Si2–O11", "group": "O(P)", "length_ang": 1.64, "bond_order": 0.69, "charge": -0.99, "hydrogen_bonds_accepted": 0}]}], "barrier": {"at_25_C_kJ_per_mol": {"ωB97M-V": 47.0, "PBE0-D3(BJ)": 46.1, "r²SCAN-D4": 42.6, "LC-ωPBE-D3(BJ)": 44.1, "ωB97M-V in C-PCM": 43.1}, "range_over_the_methods_kJ_per_mol": 4.4, "that_range_as_percent_of_ωB97M-V's_barrier": 9, "by_ωB97M-V_it_runs": "from the separate reactants to saddle 2", "its_parts_by_ωB97M-V_kJ_per_mol": {"energy_in_a_vacuum": -138.6, "the_continuum": 122.5, "zero_point_energy": 2.8, "thermal_enthalpy": -2.7, "minus_T_times_entropy": 63.0}, "the_same_rise_by_the_structures'_B3LYP-D4_kJ_per_mol": 56.0}, "rates": [{"celsius": 25, "barrier_by_ωB97M-V_kJ_per_mol": 47.0, "log10_of_the_rate_per_second_with_1_mol_per_L_of_etchant": {"ωB97M-V": 4.6, "PBE0-D3(BJ)": 4.7, "r²SCAN-D4": 5.3, "LC-ωPBE-D3(BJ)": 5.1, "ωB97M-V in C-PCM": 5.2}, "log10_of_the_dilute_rate_constant_from_the_separate_reactants_by_ωB97M-V_L_per_mol_s": 4.6}, {"celsius": 80, "barrier_by_ωB97M-V_kJ_per_mol": 58.6, "log10_of_the_rate_per_second_with_1_mol_per_L_of_etchant": {"ωB97M-V": 4.2, "PBE0-D3(BJ)": 4.4, "r²SCAN-D4": 4.9, "LC-ωPBE-D3(BJ)": 4.7, "ωB97M-V in C-PCM": 4.8}}, {"celsius": 160, "barrier_by_ωB97M-V_kJ_per_mol": 75.3, "log10_of_the_rate_per_second_with_1_mol_per_L_of_etchant": {"ωB97M-V": 3.9, "PBE0-D3(BJ)": 4.0, "r²SCAN-D4": 4.5, "LC-ωPBE-D3(BJ)": 4.3, "ωB97M-V in C-PCM": 4.3}}], "another_path": {"mechanism": "associative: the centre takes a new group, and the bond breaks afterwards", "points": ["the reactants' complex", "saddle 1", "intermediate 1", {"point": "saddle 4", "what": "Between the two ends of its descents, Si2–O7 breaks and H24 moves from O10 to O7.", "unstable_mode_per_cm": "459i", "that_mode_mostly_changes": ["O7–H24", "O10–H24"], "free_energy_at_25_C_kJ_per_mol": {"ωB97M-V": 55.0, "PBE0-D3(BJ)": 50.0, "r²SCAN-D4": 45.7, "LC-ωPBE-D3(BJ)": 48.9, "ωB97M-V in C-PCM": 53.4}, "energy_without_thermal_terms_by_ωB97M-V_kJ_per_mol": -14.2, "centre": "Si2", "centre's_charge": 1.87, "centre's_neighbours": [{"atoms": "Si2–O7", "group": "OH, which leaves", "length_ang": 1.842, "bond_order": 0.48, "charge": -0.81, "hydrogen_bonds_accepted": 1}, {"atoms": "Si2–O1", "group": "OH", "length_ang": 1.668, "bond_order": 0.72, "charge": -0.91, "hydrogen_bonds_accepted": 0, "angle_from_the_leaving_atom": 90}, {"atoms": "Si2–O3", "group": "O(Si)", "length_ang": 1.685, "bond_order": 0.65, "charge": -1.01, "hydrogen_bonds_accepted": 1, "angle_from_the_leaving_atom": 88}, {"atoms": "Si2–O5", "group": "O(Si)", "length_ang": 1.726, "bond_order": 0.57, "charge": -1.03, "hydrogen_bonds_accepted": 0, "angle_from_the_leaving_atom": 178}, {"atoms": "Si2–O11", "group": "O(P)", "length_ang": 1.707, "bond_order": 0.6, "charge": -0.97, "hydrogen_bonds_accepted": 0, "angle_from_the_leaving_atom": 88}], "other_changing_bonds": [{"atoms": "O7–H24", "length_ang": 1.281, "bond_order": 0.35}, {"atoms": "O10–H24", "length_ang": 1.138, "bond_order": 0.48}]}, "the products' complex"], "barrier_at_25_C_kJ_per_mol": {"ωB97M-V": 55.0, "PBE0-D3(BJ)": 50.0, "r²SCAN-D4": 45.7, "LC-ωPBE-D3(BJ)": 48.9, "ωB97M-V in C-PCM": 53.4}}, "net_reaction": {"about": "That bond's reaction with the neutral reagent, between separate molecules in the continuum with no explicit water, each at 1 mol/L but for water, which is pure. Against eight measured equilibria, ωB97M-V's net reactions are 28 kJ/mol (109%) too favourable for the four in which HF replaces a borate's OH, and 6 (47%) off on average for the rest.", "smiles": "O=P(O)(O)O + O[Si](O)(O[SiH3])O[SiH3] >> O + O=P(O)(O)O[Si](O)(O[SiH3])O[SiH3]", "free_energy_at_25_C_kJ_per_mol": {"ωB97M-V": 4.1, "PBE0-D3(BJ)": 3.3, "r²SCAN-D4": 6.6, "LC-ωPBE-D3(BJ)": -0.8, "CCSD(T)": 3.9, "ωB97M-V in C-PCM": 8.0}, "energy_without_thermal_terms_by_ωB97M-V_kJ_per_mol": -19.6}, "other_saddles_or_held_points": {"about": "These are the structures' own B3LYP-D4 energies, with no thermal terms, above the reactants' complex. None is on the paths above.", "list": [{"between": ["intermediate 1", "an adduct"], "is_a_saddle": true, "energy_kJ_per_mol": 65.3, "changing_bonds_ang": ["O–H 1.53", "O–H 1.21", "O–H 1.03", "O–H 1.20"]}]}, "starts_in_the_search": 9586, "series": ["Si–OH, with OH or OSiH₃ on the centre, in which what changes is the number of OSiH₃ groups on the centre", "Si(OSiH₃)₂(OH)–OH with each etchant"], "structures_ang": {"the separate cluster": ["O -2.441 0.734 0.450", "Si -0.810 0.674 0.385", "O -0.113 2.071 0.872", "O -0.294 0.429 -1.129", "Si 0.935 0.482 -2.228", "O -0.396 -0.566 1.340", "Si 0.429 -1.984 1.510", "H -2.897 1.464 0.005", "H -0.295 2.407 1.763", "H 0.892 1.777 -2.947", "H 2.237 0.339 -1.533", "H 0.745 -0.633 -3.183", "H 1.373 -1.848 2.644", "H 1.174 -2.278 0.263", "H -0.540 -3.069 1.789"], "the reactants' complex": ["O -0.583 -1.530 2.171", "Si -0.381 -1.620 0.565", "O 0.959 -0.744 0.141", "Si 2.329 -0.986 -0.773", "O -0.113 -3.161 0.145", "Si 0.197 -4.732 0.526", "O -1.650 -1.049 -0.272", "O -0.537 3.895 -0.018", "P -0.866 2.437 0.518", "O 0.579 1.875 0.947", "O -1.401 1.559 -0.596", "O -1.734 2.592 1.731", "O 0.228 1.325 -2.753", "O -2.142 0.359 3.177", "O 1.050 3.841 -2.123", "H -1.179 -0.819 2.551", "H 3.224 -1.936 -0.072", "H 1.966 -1.535 -2.099", "H 2.988 0.329 -0.915", "H 1.624 -5.020 0.250", "H -0.660 -5.597 -0.317", "H -0.094 -4.974 1.959", "H -1.645 -0.059 -0.422", "H 0.761 0.954 0.647", "H -0.316 1.280 -3.554", "H 1.984 3.817 -1.861", "H -0.417 1.347 -2.000", "H -2.023 1.193 2.645", "H -3.076 0.123 3.071", "H 0.847 2.927 -2.453", "H 0.083 3.909 -0.814"], "saddle 1": ["O 1.555 1.183 0.439", "Si 1.481 -0.488 0.421", "O 0.411 -1.224 1.438", "Si -1.104 -1.864 1.362", "O 2.868 -0.744 1.357", "Si 3.167 -1.582 2.729", "O 1.989 -1.307 -0.909", "O -0.798 1.242 -2.800", "P -0.741 -0.201 -2.134", "O -0.320 -0.026 -0.676", "O -2.240 -0.701 -2.217", "O 0.127 -1.154 -2.899", "O -1.770 1.937 0.550", "O 0.839 2.859 -1.564", "O -3.855 0.861 -0.846", "H 2.315 1.504 0.948", "H -1.293 -2.692 0.148", "H -1.229 -2.745 2.551", "H -2.160 -0.831 1.443", "H 2.798 -3.015 2.596", "H 2.437 -1.016 3.894", "H 4.624 -1.495 3.004", "H 1.390 -1.339 -1.692", "H -1.162 1.262 0.159", "H -2.898 -0.131 -1.702", "H -1.465 2.783 0.187", "H -0.153 1.900 -2.380", "H 1.639 3.068 -2.070", "H 1.141 2.266 -0.828", "H -3.184 1.327 -0.282", "H -4.407 0.362 -0.225"], "intermediate 1": ["O 1.557 1.229 0.387", "Si 1.408 -0.448 0.345", "O 0.387 -1.196 1.426", "Si -1.104 -1.882 1.399", "O 2.805 -0.689 1.323", "Si 3.036 -1.566 2.679", "O 2.014 -1.321 -0.925", "O -0.804 1.250 -2.756", "P -0.691 -0.203 -2.139", "O -0.211 -0.044 -0.685", "O -2.176 -0.732 -2.145", "O 0.165 -1.127 -2.945", "O -1.723 1.931 0.575", "O 0.830 2.896 -1.593", "O -3.799 0.813 -0.794", "H 2.327 1.504 0.906", "H -1.282 -2.756 0.214", "H -1.206 -2.718 2.621", "H -2.187 -0.872 1.433", "H 2.659 -2.995 2.506", "H 2.285 -1.027 3.844", "H 4.484 -1.514 3.010", "H 1.455 -1.370 -1.732", "H -1.095 1.279 0.192", "H -2.838 -0.161 -1.630", "H -1.440 2.785 0.216", "H -0.153 1.921 -2.355", "H 1.617 3.097 -2.122", "H 1.150 2.313 -0.853", "H -3.133 1.296 -0.239", "H -4.338 0.309 -0.165"], "saddle 2": ["O -2.287 -0.046 -1.168", "Si -0.798 -0.439 -0.496", "O -0.149 -1.985 -0.474", "Si 0.775 -2.760 -1.613", "O 0.067 -0.032 -1.939", "Si 1.227 1.063 -2.290", "O -1.714 -0.894 1.027", "O -0.948 2.920 1.357", "P -0.138 1.608 1.710", "O -0.998 0.721 2.641", "O -0.019 0.808 0.357", "O 1.202 1.989 2.233", "O 3.050 0.070 1.541", "O -3.212 2.248 0.168", "O 1.473 -2.201 1.976", "H -2.198 0.263 -2.083", "H 2.100 -2.118 -1.780", "H 0.979 -4.134 -1.094", "H 0.079 -2.838 -2.918", "H 0.746 2.460 -2.128", "H 1.618 0.867 -3.709", "H 2.441 0.887 -1.448", "H -1.592 -1.819 1.285", "H -1.421 -0.142 1.974", "H 3.158 0.166 0.582", "H 2.030 -1.406 1.814", "H 2.434 0.800 1.792", "H -2.999 1.411 -0.308", "H -3.892 2.003 0.815", "H 0.830 -2.196 1.246", "H -1.844 2.726 0.932"], "intermediate 2": ["O -2.104 -0.417 -1.180", "Si -0.534 -0.561 -0.636", "O 0.284 -1.992 -0.635", "Si 1.464 -2.606 -1.613", "O 0.139 0.028 -2.078", "Si 1.017 1.327 -2.535", "O -1.365 -1.305 1.040", "O -0.905 2.991 0.608", "P -0.488 1.689 1.432", "O -1.706 1.062 2.068", "O 0.059 0.683 0.317", "O 0.658 2.069 2.320", "O -2.720 2.327 -1.241", "O 0.553 -2.281 2.594", "O 2.154 -0.107 2.966", "H -2.783 -0.809 -0.612", "H 2.635 -1.699 -1.678", "H 1.882 -3.894 -1.010", "H 0.954 -2.854 -2.982", "H 0.245 2.589 -2.402", "H 1.381 1.146 -3.963", "H 2.268 1.457 -1.745", "H -0.671 -1.741 1.621", "H -1.679 -0.516 1.573", "H -2.474 2.696 -2.104", "H 1.640 0.710 2.730", "H -2.578 1.357 -1.331", "H 0.241 -2.537 3.475", "H 1.145 -1.497 2.745", "H 2.895 -0.127 2.341", "H -1.608 2.810 -0.083"], "saddle 3": ["O -1.879 0.821 -1.332", "Si -0.622 -0.118 -0.799", "O -0.674 -1.749 -0.921", "Si 0.148 -2.855 -1.831", "O 0.406 0.208 -2.082", "Si 1.851 0.930 -2.344", "O -2.043 -0.540 0.828", "O 0.647 2.949 0.883", "P 0.241 1.579 1.593", "O -1.185 1.638 2.077", "O 0.326 0.491 0.418", "O 1.318 1.255 2.585", "O 1.449 -1.406 3.091", "O -0.921 -2.517 2.299", "O -1.072 3.510 -1.090", "H -2.702 0.742 -0.828", "H -0.234 -2.748 -3.259", "H 1.612 -2.666 -1.695", "H -0.228 -4.192 -1.319", "H 1.762 2.399 -2.147", "H 2.244 0.659 -3.748", "H 2.898 0.393 -1.439", "H -1.684 -1.307 1.351", "H -1.946 0.241 1.434", "H 1.425 -0.422 2.948", "H -0.590 3.776 -1.889", "H 1.602 -1.521 4.040", "H -0.683 -3.263 1.728", "H -0.053 -2.131 2.588", "H -1.429 2.618 -1.296", "H 0.016 3.226 0.155"], "the products' complex": ["O -1.498 -0.038 -0.812", "Si -0.110 -0.811 -1.145", "O -0.286 -2.416 -1.021", "Si 0.288 -3.732 -0.203", "O 0.313 -0.402 -2.648", "Si 1.305 0.481 -3.626", "O -0.355 -0.816 2.952", "O 1.454 2.054 -0.523", "P 1.795 0.897 0.519", "O 1.119 1.162 1.845", "O 1.093 -0.415 -0.103", "O 3.269 0.682 0.516", "O -1.059 2.720 2.193", "O -2.618 -0.566 1.499", "O -1.092 2.740 -0.550", "H -1.966 -0.255 0.054", "H 0.258 -3.468 1.256", "H -0.591 -4.876 -0.530", "H 1.678 -4.021 -0.628", "H 0.804 1.870 -3.726", "H 1.283 -0.154 -4.963", "H 2.685 0.474 -3.090", "H 0.062 -1.659 2.716", "H 0.229 -0.120 2.551", "H -0.779 3.552 2.603", "H -1.422 1.834 -0.733", "H -0.231 2.177 2.115", "H -3.088 -1.414 1.506", "H -1.821 -0.700 2.081", "H -1.212 2.843 0.426", "H 0.496 2.376 -0.532"], "saddle 4": ["O 1.603 -2.837 0.349", "Si 0.814 -1.404 0.024", "O -0.542 -1.379 -0.977", "Si -0.597 -1.351 -2.634", "O 1.874 -1.067 -1.295", "Si 2.804 0.209 -1.708", "O -0.329 -1.706 1.437", "O 0.601 2.335 1.436", "P 1.033 0.951 2.045", "O -0.205 0.300 2.746", "O 1.335 0.014 0.818", "O 2.207 1.140 2.932", "O -0.800 2.349 -0.728", "O -2.631 0.413 -0.277", "O -2.831 1.067 2.403", "H 1.218 -3.320 1.095", "H -2.033 -1.485 -2.985", "H -0.101 -0.068 -3.186", "H 0.146 -2.484 -3.231", "H 2.030 1.478 -1.765", "H 3.353 -0.054 -3.063", "H 3.945 0.401 -0.775", "H -1.208 -2.016 1.177", "H -0.392 -0.690 2.215", "H -0.224 2.048 -1.448", "H -1.880 0.919 2.608", "H -1.503 1.649 -0.637", "H -2.754 0.586 0.687", "H -2.003 -0.335 -0.336", "H -2.959 2.025 2.481", "H 0.026 2.314 0.591"]}, "run_times": ["search by a learned potential (OrbMol-v2) plus a model of solvation (31 atoms): 766 s on 32 vCPUs (Intel Xeon).", "convergence of saddles, with the descents to their ends, by B3LYP-D4 in C-PCM water, in PySCF, 5 runs (31 atoms): 636 to 1,447 s each on 16 vCPUs (AMD EPYC, Intel Xeon).", "relaxation of the lowest candidates by B3LYP-D4 in C-PCM water, in PySCF, 4 runs (31 atoms): 546 to 897 s each on 16 vCPUs (AMD EPYC).", "vibrations by B3LYP-D4 in C-PCM water, in PySCF, 8 runs (31 atoms): 705 to 1,399 s each on 32 vCPUs (AMD EPYC, Intel Xeon).", "def2-TZVPD single points in PySCF, in four functionals in SMD water, and in ωB97M-V also in C-PCM and a vacuum, 9 runs (31 atoms): 849 to 1,354 s each on 8 vCPUs (AMD EPYC, Intel Xeon).", "search by a learned potential (OrbMol-v2) plus a model of solvation, 3 runs (15 to 20 atoms): 133 to 438 s each on 16 vCPUs (AMD EPYC).", "relaxation of the lowest candidates by B3LYP-D4 in C-PCM water, in PySCF, 4 runs (3 to 16 atoms): 17 to 315 s each on 4 vCPUs (AMD EPYC, Intel Xeon).", "vibrations by B3LYP-D4 in C-PCM water, in PySCF, 3 runs (15 to 20 atoms): 145 to 582 s each on 16 vCPUs (AMD EPYC).", "search by a learned potential (OrbMol-v2) plus a model of solvation, 2 runs (3 to 8 atoms): 10 to 161 s each on 4 vCPUs (AMD EPYC).", "vibrations by B3LYP-D4 in C-PCM water, in PySCF, 2 runs (3 to 8 atoms): 7 to 79 s each on 4 vCPUs (AMD EPYC).", "relaxation of the lowest candidates by B3LYP-D4 in C-PCM water, in PySCF (20 atoms): 309 s on 8 vCPUs (AMD EPYC).", "def2-TZVPD single points in PySCF, in four functionals in SMD water, and in ωB97M-V also in C-PCM and a vacuum, 5 runs (3 to 20 atoms): 18 to 418 s each on 4 vCPUs (AMD EPYC)."]}